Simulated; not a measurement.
{"formula": "Lu6FeSb2", "space_group": "P-62m", "property": "surface energy and work function", "of": {"face": "(1 1 -2 0)", "terminations": ["2 Lu, with FeSb2 at 0.95 Å beneath it as cut", "Lu, with 2 Lu at 0.33 Å beneath it as cut"]}, "method": {"name": "r²SCAN on a slab", "program": "dft", "known_error": "In our r²SCAN tests on four faces of Fe and Ni, work functions were 0.25 to 1.0 eV too low, and Fe's mean surface energy matched measurement; other magnets' are untested."}, "notes": ["The slab was started in the crystal's magnetic order, and no other was tried at the face.", "The surface stress is rough: in our test on one face of a metal, it went from 0.8 to 1.9 N/m with the mesh and the thickness.", "The moments are sizes, for each element's outermost atoms, however deep those lie. Each is within a sphere whose radius is about 0.4 of its atom's shortest bond, so a change in that bond at the face changes the value by that alone.", "The cut breaks 17.7 Lu–Lu (3.42 to 3.59 Å), 14.2 Lu–Sb (3.11 to 3.20 Å) and 1.8 Lu–Fe (3.14 Å) bonds per nm², for the two new faces together.", "The slab's two sides differ, so its energy and stress are their means, and any pair of numbers is in the order of the terminations.", "The slab is bare and stoichiometric. A learned potential (PET-OMat) chose its cut and starting positions, from which r²SCAN relaxed it, with its middle held. A reconstruction may have been missed, and no other thickness was tried.", "The values leave out spin–orbit coupling.", "The remaining notes are on the crystal's structure and ground state.", "r²SCAN can give a metal moments that are too large, or that the real one lacks, and can choose the wrong order."], "caution": "Some of these results are doubtful; see the notes after them.", "values": {"mean_surface_energy_J_per_m2": 1.05, "work_function_eV": [3.18, 3.13], "mean_tensile_surface_stress_averaged_over_directions_N_per_m": 0.9, "outer_atoms_move_out_from_slab_middle_A": [{"Lu": 0.03}, {"Lu": 0.1}], "moment_within_spheres_of_topmost_atoms_μB": [{"Fe": 2.19}, {"Fe": 2.39}], "their_moment_within_spheres_in_the_crystal_μB": [{"Fe": 2.41}, {"Fe": 2.41}]}, "structure": {"cell": {"a": 7.979, "c": 4.09}, "sites": [["Lu", "3f", 0.3934, 0, 0], ["Lu", "3g", 0.7625, 0, 0.5], ["Fe", "1a", 0, 0, 0], ["Sb", "2d", "1/3", "2/3", 0.5]], "relaxed_in": "r²SCAN", "starting_structure": "a measured one from the Crystallography Open Database", "slab": {"atoms": 27, "thickness_A": 12.0, "surface_cell": {"a": 4.09, "b": 13.82, "gamma": 90.0}}}, "ground_state": {"method": "r²SCAN", "program": "dft", "energy_above_hull_meV_per_atom": 0, "magnetic_order": "ferromagnetic"}, "notes_on_the_results": {"notes": ["The final run, on a finer mesh than the relaxation's, leaves forces of up to 0.11 eV/Å, so the moves are rough."]}, "run_times": {"this_property": ["The learned potential PET-OMat, first guess at the structure, which DFT may not use (9 atoms): 10 s on 4 vCPUs (AMD EPYC).", "The learned potential PET-OMat, screening and relaxations of candidate slabs, 3 runs (at most 96 atoms): from 34 s (1 face) to 2.5 min (10 faces) on 16 vCPUs (Intel Xeon), summing to 3.9 min.", "r²SCAN relaxation in a fixed cell, 3 runs (spin-polarised, cell with vacuum): from 2.1 min (18 atoms, 45 k-points, 5 steps) to 7.0 min (27 atoms, 27 k-points, 5 steps) on 16 vCPUs (Intel Xeon), summing to 14 min.", "r²SCAN single point, 6 runs (spin-polarised): from 46 s (9 atoms, 784 k-points) to 10 min (27 atoms, 56 k-points, cell with vacuum) on 16 vCPUs (Intel Xeon), summing to 23 min.", "Together these used 11 vCPU-hours.", "These runs were for 3 cuts of its faces together."]}}